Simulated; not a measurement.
{"formula": "PbSnF4", "space_group": "P4/nmm", "property": "Mössbauer parameters", "of": {"nucleus": "119Sn"}, "method": {"name": "r²SCAN+rVV10", "program": "dft", "known_error": "In our tests its isomer shifts missed 27 measured ones by 0.12 mm/s on average, and its splittings were typically a quarter off, and too large for tin(II)."}, "notes": ["The parameters are for atoms at rest. Velocities are for the γ ray of 23.87 keV. The splitting has the sign of eQVzz, for the excited level's tabulated quadrupole moment Q of −132 mb (Stone, IAEA, INDC(NDS)-0833, 2021).", "The isomer shift is against CaSnO₃ or SnO₂, from the density at the nucleus by a straight line that is fitted to the measured shifts of 27 sites. How well it ranks similar crystals hasn't been tested.", "Spin–orbit coupling is left out, which can move the gradients at and beside Pb and Sn. In our tests it moved some heavy elements' by next to nothing, and Bi's in Bi₂Se₃ by over half.", "The remaining notes are on the crystal's structure and ground state.", "Without spin–orbit coupling, the gap in r²SCAN+rVV10 of a halide of Tl or Pb is typically about 10% too narrow.", "With spin–orbit coupling a gap in r²SCAN+rVV10 is usually too narrow, so it needn't be nearer the real one than the gap without."], "values": {"sites": {"Sn": {"isomer_shift_mm_per_s": 3.19, "quadrupole_splitting_mm_per_s": 2.05, "Vzz_1e21_V_per_m2": -24.8, "asymmetry": 0, "Vzz_axis": "along c (towards a neighbouring F)"}}}, "structure": {"origin_choice": 2, "cell": {"a": 4.263, "c": 10.314}, "sites": [["Pb", "2c", 0.25, 0.25, 0.125], ["Sn", "2c", 0.25, 0.25, 0.6267], ["F", "2a", 0.75, 0.25, 0], ["F", "2c", 0.25, 0.25, 0.829], ["F", "4f", 0.75, 0.25, 0.3078]], "relaxed_in": "r²SCAN+rVV10", "starting_structure": "a calculated one from the Materials Project"}, "ground_state": {"method": "r²SCAN+rVV10", "program": "dft", "energy_above_hull_meV_per_atom": 0, "magnetic_order": "none"}, "notes_on_the_results": {"notes": ["By Löwdin's projections, Sn's valence shell holds 1.68 s and 1.27 p electrons, of which the p orbital along the axis of Vzz holds 0.59 electrons, and the two across it 0.34 each on average. These counts move charge from anions to cations, so they compare only between sites with like neighbours, and to about 0.03 electron. In our tests such counts followed large changes of a gradient, but not always those of about 10%. In a few test crystals an s electron was worth about +3.6 mm/s of shift, and a p electron −0.4."]}, "run_times": {"this_property": ["r²SCAN+rVV10 single point with electric field gradients (12 atoms, 196 k-points): 12 s on 4 vCPUs (AMD EPYC).", "r²SCAN+rVV10 single point (12 atoms, 196 k-points): 14 s on 4 vCPUs (AMD EPYC).", "Together these used 1.7 vCPU-minutes."]}}